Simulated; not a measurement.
{"formula": "CdSiP2", "space_group": "I-42d", "property": "point defect", "of": {"defect": "P vacancy"}, "method": {"name": "r²SCAN supercell at one k-point, searched from several starting structures in PBEsol, corrected for its size, and set against HSE06's band edges, with the energies of the states that are stable or nearly so from a larger supercell of 96 atoms", "program": "VASP 6.6.1, with our DFT code for the band edges and the permittivity, and pydefect 0.10.1 for the correction", "known_error": "Seven anion vacancies' levels were 0.6 eV from measured ones on average; formation energies were 0.5 eV off for Schottky and Frenkel pairs, nearly all in halides, and a like calculation of neutral oxygen vacancies was 0.8 eV off; those tests had no larger supercell."}, "notes": ["Charges from +3 to −3 were calculated, in a supercell of 48 atoms whose images lie 10.4 Å apart. There, at one mean-value k-point, away from Γ, VASP relaxed 21 defect structures with PBEsol, and then, with r²SCAN, the best at each charge that the defect held. A relaxation stops, often at its first step in the second functional, once it is predicted to gain under 4 meV more in the first or 8 meV in the second, and that gain is counted. One that runs out of steps may have up to 50 meV left. The size correction (after Kumagai and Oba) uses a static permittivity of 11.8 to 12.3 by axis.", "The remaining notes are on the crystal's structure and ground state.", "The gap in r²SCAN is typically 20 to 30% too narrow, by our tests."], "caution": "Some of these results are doubtful; see the notes after them.", "values": {"host_band_gap_eV": 2.01, "stable_charges": [3, 1, 0, -1], "further_charges_may_be_stable": true, "transition_levels": [{"charges": "+3/+1", "above_valence_band_eV": 0.26, "below_conduction_band_eV": 1.76}, {"charges": "+1/0", "above_valence_band_eV": 0.83, "below_conduction_band_eV": 1.19}, {"charges": "0/-1", "above_valence_band_eV": 1.07, "below_conduction_band_eV": 0.94}], "formation_energy_with_fermi_level_at_valence_band_top_eV": {"+3": 1.09, "+2": 1.36, "+1": 1.6, "0": 2.43, "-1": 3.5, "-2": 5.61, "-3": 8.18}, "formation_energy_with_fermi_level_in_mid_gap_eV": 2.43, "growth_for_these_energies": {"favours_the_defect": "most", "chemical_potentials_from_elements_at_0_K_eV": {"P": -0.58}, "in_equilibrium_with": ["elemental Cd", "elemental Si"]}, "opposite_growth": {"chemical_potentials_from_elements_at_0_K_eV": {"P": 0.0}, "in_equilibrium_with": ["elemental P"], "adds_to_formation_energy_eV": 0.58}, "unpaired_electrons": {"+3": 0, "+1": 0, "0": 1, "-1": 0}, "capture_of_a_carrier": {"charge_before": -1, "captures": "hole", "zero_phonon_line_eV": 1.07, "relaxation_energy_eV": 0.17, "mean_phonon_energy_meV": 33, "huang_rhys_factor": null, "classical_barrier_to_nonradiative_capture_eV": 1.2, "emission_peak_if_radiative_eV": 0.9, "emission_width_at_300_K_eV": 0.23}}, "structure": {"cell": {"a": 5.694, "c": 10.482}, "sites": [["Cd", "4a", 0, 0, 0], ["Si", "4b", 0, 0, 0.5], ["P", "8d", 0.2962, 0.25, 0.125]], "relaxed_in": "r²SCAN", "starting_structure": "a calculated one from the Open Quantum Materials Database"}, "ground_state": {"method": "r²SCAN", "program": "our DFT code", "energy_above_hull_meV_per_atom": 0, "magnetic_order": "none"}, "notes_on_the_results": {"notes": ["Aligned by the mean electrostatic potential, HSE06's valence-band top lies 0.30 eV below r²SCAN's, and its conduction-band bottom 0.10 eV above r²SCAN's, whose gap is 1.61 eV with the supercell's settings. Unless it is said below, a deep level stays put while those edges move, so its depth changes by that edge's shift.", "With r²SCAN, VASP also relaxed the states that are stable or nearly so in a larger supercell, of 96 atoms whose images lie 13.2 Å apart, and corrected them likewise. That changed their energies by +0.01 eV at +3, +0.05 eV at +2, +0.12 eV at +1, +0.12 eV at 0, +0.13 eV at −1 and +0.05 eV at −2. The results include those changes, while the structures, the relaxation that follows a capture and any other state's energy are the first cell's. Counting from the valence-band top, the first cell alone gave (+3/+1) at 0.20 eV; (+1/0) at 0.82 eV; (0/−1) at 1.06 eV. A still larger cell might move the formation energy by up to as much again, either way.", "The level (+3/+1) takes more than one electron at once, but there the charge +2 lies 0.01 eV higher, so near that a negative U isn't shown.", "At a charge of +3, its 2 nearest Si (at first 2.26 Å away) move about 0.6 Å outwards, and its 2 nearest Cd (at first 2.57 Å away) move about 0.4 Å outwards. At a charge of +1, its 2 nearest Si (at first 2.26 Å away) move about 0.1 Å inwards, and its 2 nearest Cd (at first 2.57 Å away) move about 0.25 Å outwards. At a charge of 0, with one unpaired electron and 57% of the atoms' spin on two Si and two P, one Cd atom nearby moves 1.1 Å towards the site, and then has 3 P at 2.81 to 3.18 Å, 2 Si at 2.95 Å and 1 Cd at 3.41 Å. At a charge of −1, one Cd atom nearby moves 1.4 Å towards the site, and then has 2 Si at 2.68 to 2.80 Å, 2 P at 2.90 Å and 1 Cd at 3.37 Å.", "At a charge of −3 it or the atoms near it can rearrange, but the best such structure that was found misses being stable by 0.65 eV where it comes nearest: its 2 nearest Si (at first 2.26 Å away) move about 0.2 Å inwards, and its 2 nearest Cd (at first 2.57 Å away) move by 0.5 to 0.7 Å inwards.", "At a charge of −1 the defect can capture a hole from the valence-band top, which frees 1.07 eV. The atoms then move, by 3.5 amu^½ Å in mass-weighted distance, and give 0.17 eV to phonons, so the emission peaks at 0.90 eV. Of that relaxation, 0.04 eV is the correction for the cell's size, mostly for the ions' polarisation beyond it. The motion and its forces are only those within the cell. By the forces that set off that motion, the phonons' mean energy is 33 meV, and so the Huang–Rhys factor is 5.2. That makes the band 0.18 eV wide at half its height in the cold, and 0.23 eV at 300 K. The two states' parabolas cross 1.2 eV up, which is the classical barrier to capture without light. Any error in HSE06's gap passes into these energies. Stiff modes rule the phonons' mean energy, and far softer ones the atoms' motion, so that Huang–Rhys factor can't be trusted. In our tests in GaN, this method's emission peaks were 0.15 to 0.9 eV too low.", "That near the valence-band top, and at so high a charge, (+3/+1) may not lie in the gap at all, given the error of the correction for the cell's size. Not every starting structure settled in the search for a distortion that traps an electron at a charge of +3, so a lower state at a charge of +2 may have been missed.", "The size correction reaches 1.7 eV in the first supercell, so the energy at a charge of −3 is less sure. The level (+3/+1) lies inside r²SCAN's own valence band, and would leave the gap if it moved with that edge to HSE06's. Only the nearest neighbours are listed, so longer bonds may be left out."]}, "run_times": {"this_property": ["Our DFT code, r²SCAN single point (8 atoms, 75 k-points): 7 s on 4 vCPUs (AMD EPYC).", "Our DFT code, HSE06 single point with band energies (8 atoms, 75 k-points, bands at 3 k-points): 36 s on 16 vCPUs (AMD EPYC).", "Our DFT code, r²SCAN single point with band energies (8 atoms, 5×5×5 k-mesh, bands at 4 k-points): 8 s on 4 vCPUs (AMD EPYC).", "Our DFT code, r²SCAN DFPT Γ-point phonons, permittivity and Born charges with their ground state (8 atoms, 5×5×5 k-mesh, further k-points of its own for the field's response): 20 s on 16 vCPUs (AMD EPYC).", "pydefect, finite-size charge corrections, 30 runs: 2 to 4 s each on 4 vCPUs (AMD EPYC), summing to 93 s.", "Its runs, timed or not, include those on the perfect crystal, and any on an element, but not those behind its hull of competing phases."]}}